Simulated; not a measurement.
{"formula": "Ba5Sr5Ca2", "space_group": "C2/m", "property": "electric field gradients and quadrupole couplings", "method": {"name": "r²SCAN", "program": "dft", "known_error": "In our tests on 74 crystals, none a known magnet or with a U, 83 quadrupole couplings lay typically 10% from the measured ones, but small ones can be far off, and in four salts with nearly degenerate d orbitals Fe's Mössbauer splittings were mostly 1.6 to 3 times too large."}, "notes": ["The gradients are those of the magnetic state, whose order, uneven filling of the orbitals or slight distortion can give a site a gradient or an asymmetry that the structure's symmetry forbids. An NQR line leaves out the hyperfine field of that order, which would split it."], "caution": "Some of these results are doubtful; see the notes after them.", "structure": {"cell": {"a": 15.01, "b": 6.792, "c": 14.432, "beta": 110.16}, "sites": [["Ba", "2a", 0, 0, 0], ["Ba", "4i", 0.0819, 0, 0.7501], ["Ba", "4i", 0.1697, 0, 0.5001], ["Sr", "2d", 0, 0.5, 0.5], ["Sr", "4i", 0.2455, 0, 0.2469], ["Sr", "4i", 0.3359, 0, 0.0002], ["Ca", "4i", 0.4133, 0, 0.7511]], "relaxed_in": "r²SCAN", "starting_structure": "a calculated one from the Alexandria database"}, "values": {"sites": null}, "ground_state": {"method": "r²SCAN", "program": "dft", "energy_above_hull_meV_per_atom": 25, "magnetic_order": "antiferromagnetic"}, "notes_on_the_results": {"notes": ["The gradients are for atoms at rest. Vzz is the tensor's principal value of largest size, in 10²¹ V/m², and η its asymmetry. C_Q is the size of eQVzz/h, for ¹³⁷Ba, which has spin 3/2 and Q = +236 mb (Stone, IAEA, INDC(NDS)-0833, 2021). A site's number counts its element's sites in the structure's order. None is given as a value, since a gradient at Ba didn't settle.", "The gradient at Ba1 didn't settle, since its Vzz of about −3.04 changes by 0.90 on a coarser mesh of k-points.", "At Ba2, Vzz = −3.18 and η = 0.59, so ¹³⁷Ba has C_Q = 18.2 MHz and its NQR line at 9.59 MHz. A coarser mesh of k-points changes it by 16%.", "At Ba3, Vzz = +1.68 and η = 0.33, so ¹³⁷Ba has C_Q = 9.61 MHz and its NQR line at 4.89 MHz. A coarser mesh of k-points changes it by 24%.", "Vzz at other sites: Sr1 +2.08, Sr2 −1.49, Sr3 −1.02 (with η = 0.94, so of unsure sign), Ca +0.53. Vzz at Sr2 and Sr3 is unsure, since it changes much with the k-points.", "At another element's site that isn't called unsure, a coarser mesh of k-points may change the gradient by up to a quarter, or by 0.04 × 10²¹ V/m² where it is small.", "The remaining notes are on the crystal's structure and ground state.", "Only some starts reach its moments, and DFT often gives such a metal moments that the real one lacks, so this one's may not be real.", "In its magnetic order, a distortion strains the crystal by up to 1.7% and shifts atoms by up to 0.05 Å, which is averaged out in the structure that is given."]}, "run_times": {"this_property": ["r²SCAN single point with electric field gradients, 2 runs (24 atoms, spin-polarised): 30 min (72 k-points) and 1.8 h (140 k-points) on 32 vCPUs.", "r²SCAN single point with electric field gradients, with its SCF unconverged (24 atoms, 72 k-points, spin-polarised): 10 min on 16 vCPUs (AMD EPYC).", "Together these used 77 vCPU-hours."]}}